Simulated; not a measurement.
{"formula": "CuN4S4Cl2", "space_group": "Pnma", "property": "Bader charges", "method": {"name": "r²SCAN+rVV10, with Bader's analysis of the density", "program": "our DFT code", "known_error": "In our tests on over 100 crystals, our DFT code's and VASP's mean charges of an element differed by 0.01 e in the median, and by about 0.3 e at most, in perchlorates, where our DFT code's match a calculation with all the electrons."}, "notes": ["Sites are numbered by element in the order of the structure's list, and are given only where an element's atoms differ by 0.05 e or more.", "A Bader charge is not an oxidation state: in a salt it's usually smaller, and in an alloy it also counts how the atoms share the space.", "Our own script averages the atoms' charges, and gives any maximum of the density on a bond between two like atoms of a non-metal or metalloid to those atoms.", "The remaining notes are on the crystal's structure and ground state.", "Without a U, the gap in r²SCAN+rVV10 of a compound with moments on an open d shell can be several times too narrow.", "r²SCAN+rVV10 can choose the wrong magnetic order, or give one to a crystal that really has none."], "values": {"mean_charges_e": {"Cu": 1.03, "N": -1.43, "S": 1.43, "Cl": -0.52}, "charges_of_unlike_sites_e": {"S1": 1.4, "S2": 1.46, "S3": 1.43}, "mean_basin_volumes_Å3": {"Cu": 10.4, "N": 15.6, "S": 17.9, "Cl": 27.0}}, "structure": {"cell": {"a": 18.743, "b": 6.557, "c": 6.478}, "sites": [["Cu", "4a", 0, 0, 0], ["N", "8d", 0.1273, 0.0543, 0.1262], ["N", "8d", 0.2142, 0.0535, 0.4347], ["S", "4c", 0.1695, 0.25, 0.0291], ["S", "4c", 0.256, 0.25, 0.3427], ["S", "8d", 0.1302, 0.0467, 0.3774], ["Cl", "4c", 0.0152, 0.25, 0.7591], ["Cl", "4c", 0.4623, 0.25, 0.2791]], "relaxed_in": "r²SCAN+rVV10", "starting_structure": "a measured one from the Crystallography Open Database"}, "ground_state": {"method": "r²SCAN+rVV10", "program": "our DFT code", "energy_above_hull_meV_per_atom": 410, "magnetic_order": "antiferromagnetic"}, "run_times": {"this_property": ["Our DFT code, r²SCAN+rVV10 single point with Bader charges (88 atoms, 32 k-points, spin-polarised): 4.5 min on 16 vCPUs (AMD EPYC)."]}}